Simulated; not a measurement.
{"formula": "V2Ni9Cu", "space_group": "P4/mmm", "property": "plasma frequency and Fermi velocity", "method": {"name": "r²SCAN", "program": "The DFT code and BoltzTraP2 26.3.1", "known_error": "In our tests on 28 metals, its plasma frequencies missed the measured ones by 13% in the median and were mostly too high, most of all in the magnets Fe and FeSn, at 1.7 and 2.6 times the measured."}, "notes": ["BoltzTraP2 interpolated the bands from 371 irreducible k-points. The sums over the Fermi surface are at 300 K, without spin–orbit coupling. The plasma frequency is Drude's, unscreened. All electrons are taken to have one mean free path λ, which isn't calculated. Correlations that make electrons heavier are left out.", "These are the figures of the magnetic order that is given, and can change much with that order."], "caution": "The crystal's structure or ground state is in some doubt; see the notes after the results.", "structure": {"cell": {"a": 3.513, "c": 10.486}, "sites": [["V", "2g", 0, 0, 0.326], ["Ni", "1c", 0.5, 0.5, 0], ["Ni", "2e", 0, 0.5, 0.5], ["Ni", "2h", 0.5, 0.5, 0.3355], ["Ni", "4i", 0, 0.5, 0.17], ["Cu", "1a", 0, 0, 0]], "relaxed_in": "r²SCAN", "starting_structure": "a calculated one from the Alexandria database"}, "values": {"plasma_frequency_eV": 2.37, "rms_fermi_velocity_1e5_m_per_s": 2.11, "resistivity_times_mean_free_path_1e-16_ohm_m2": 22.4, "lowest_plasma_frequency_eV": 1.9, "highest_plasma_frequency_eV": 2.58, "resistivity_times_mean_free_path_along_best_axis_1e-16_ohm_m2": 19.8, "resistivity_times_mean_free_path_along_worst_axis_1e-16_ohm_m2": 30.7, "spin_polarisation_of_current_percent": -11}, "ground_state": {"method": "r²SCAN", "program": "dft", "energy_above_hull_meV_per_atom": 10, "magnetic_order": "ferromagnetic"}, "notes_on_the_results": {"notes": ["The plasma frequency is 2.58 eV in the ab plane and 1.90 along c, with a root mean square of 2.37.", "The resistivity times λ is 19.8 × 10⁻¹⁶ Ω m² in the ab plane and 30.7 along c, with a harmonic mean of 22.4.", "The mean plasma frequency is 1.58 eV for the majority spin and 1.77 eV for the minority spin, which add in squares. In these sums the two spins have 0.11 and 0.41 states per eV and atom, with root-mean-square velocities of 3.12 and 1.76 × 10⁵ m/s. With one relaxation time, the current's spin polarisation is 11%, in favour of the minority spin.", "The remaining notes are on the crystal's structure and ground state.", "DFT often gives a metal weak moments that the real one lacks, so this one's may not be real."]}, "run_times": {"this_property": ["r²SCAN single point with band energies, 6 runs (12 atoms, 726 k-points, spin-polarised): from 23 s (bands at 72 k-points) to 45 s (bands at 320 k-points) on 16 vCPUs (AMD EPYC), summing to 3.0 min.", "BoltzTraP2, band interpolation and Boltzmann transport, 3 runs (12 atoms): from 10 s (25 bands, 371 irreducible k-points) to 18 s (25 bands, 164 irreducible k-points) on 4 vCPUs (AMD EPYC), summing to 40 s.", "Together these used 51 vCPU-minutes."]}}